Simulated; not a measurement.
{"formula": "HfO2", "space_group": "Pnma", "property": "band gap under pressure", "method": {"name": "r²SCAN, from cells of slightly less and more volume with the shape and atoms relaxed, at 0 K", "program": "dft", "known_error": "In our tests of r²SCAN on nine mostly stiff crystals without moments, the gap's dE/d ln V was on average 1.0 eV from the measured one and its dE/dP 7 meV per GPa, though a soft crystal's error per GPa can be many times that."}, "notes": ["The slopes leave out spin–orbit coupling, which can change them.", "The remaining notes are on the crystal's structure and ground state.", "The gap in r²SCAN is typically 20 to 30% too narrow, by our tests."], "structure": {"cell": {"a": 5.541, "b": 3.317, "c": 6.468}, "sites": [["Hf", "4c", 0.2479, 0.25, 0.109], ["O", "4c", 0.3602, 0.25, 0.4244], ["O", "4c", 0.4775, 0.25, 0.8404]], "relaxed_in": "r²SCAN", "starting_structure": "a calculated one from the Materials Project"}, "values": {"gap_slope_with_pressure_meV_per_GPa": -6.1, "gap_slope_with_log_volume_eV": 1.5, "least_direct_gap_slope_with_log_volume_eV": 1.5, "hydrostatic_bulk_modulus_GPa": 248}, "measured": ["Measured: bulk modulus 340 GPa (PbCl2 type)."], "ground_state": {"method": "r²SCAN", "program": "dft", "energy_above_hull_meV_per_atom": 116, "band_gap_eV": 3.97, "band_gap_with_spin_orbit_eV": 3.92, "magnetic_order": "none"}, "notes_on_the_results": {"notes": ["With 2% less and more volume (steps of 0.02 in ln V), and the shape and atoms relaxed, the pressure changes by +5.32 and −4.59 GPa, which is a bulk modulus of 248 GPa. Each 1% of volume changes a by 0.22%, b by 0.45% and c by 0.33%.", "The r²SCAN gap changes by −30 meV when squeezed and by +30 meV when stretched, so dE/d ln V is 1.50 eV and dE/dP is −6.1 meV per GPa.", "The gap stays direct, so the least direct gap has nearly the same slope.", "The remaining notes are on the crystal's structure and ground state.", "The crystal lies 116 meV per atom above another structure of this formula, a measured one (COD 1528988) in space group P2_1/c."]}, "run_times": {"this_property": ["r²SCAN relaxation in a fixed cell, 8 runs (12 atoms, 320 k-points): from 7 s (2 steps) to 18 s (4 steps) on 16 vCPUs (AMD EPYC), summing to 1.8 min.", "r²SCAN single point with band energies, 3 runs (12 atoms, 72 k-points): from 13 s to 15 s (both of those: bands at 67 k-points) on 4 vCPUs (AMD EPYC), summing to 41 s.", "Together these used 32 vCPU-minutes."]}}